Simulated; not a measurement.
{"formula": "SrHfF6", "space_group": "Cmme", "property": "refractive index and optical absorption", "method": {"name": "r²SCAN by independent particles, moved to HSE06's gap, without excitons, local fields, phonons or spin–orbit coupling", "program": "dft", "known_error": "In our tests on 54 crystals with direct gaps over 1.2 eV, it missed the refractive index measured below the gap by 3% on average, while Abbe numbers were about a quarter too high, and absorption near the edge was often only half the measured."}, "notes": ["The onsets rest on HSE06's gap, which is too narrow in such halides, and leave out excitons, which lower a real edge and so take back part of that error. In our tests on five, that gap lay from 1.5 eV under the measured edge of absorption to 0.3 above it.", "Coordinates of k are in the reciprocal axes of the conventional cell.", "The remaining notes are on the crystal's structure and ground state.", "The gap of a halide in r²SCAN is typically 25 to 35% too narrow, by our tests."], "values": {"refractive_index_at_long_wavelengths": 1.52, "electronic_permittivity": 2.32, "refractive_index_at_589_nm": 1.53, "refractive_index_at_589_nm_by_polarisation": {"along a": 1.52, "along b": 1.54, "along c": 1.53}, "birefringence_at_long_wavelengths": 0.016, "birefringence_at_589_nm": 0.017, "abbe_number": 99, "onset_of_direct_absorption_at_1_per_μm_eV": 9.79, "onset_above_band_gap_eV": 0.15, "onset_of_direct_absorption_at_10_per_μm_eV": 9.97, "direct_absorption_at_589_nm_per_μm": 0, "efficiency_of_an_ideal_solar_cell_0.5_μm_thick_by_direct_absorption_percent": 0.0}, "structure": {"cell": {"a": 7.502, "b": 10.926, "c": 5.321}, "sites": [["Sr", "4g", 0, 0.25, 0.4527], ["Hf", "4a", 0.25, 0, 0], ["F", "8m", 0, 0.0756, 0.1535], ["F", "16o", 0.189, 0.1279, 0.7395]], "relaxed_in": "r²SCAN", "starting_structure": "a calculated one from the Open Quantum Materials Database"}, "ground_state": {"method": "r²SCAN", "program": "dft", "energy_above_hull_meV_per_atom": 0, "magnetic_order": "none"}, "notes_on_the_results": {"notes": ["Every transition is moved up by 1.59 eV, which makes the least direct gap 9.64 eV, as in HSE06. That is also its band gap.", "The transition across r²SCAN's least direct gap, at the zone-boundary point k = (0, 1, 0), is forbidden or nearly so: its Kane energy 2|p|²/m is under 0.01 eV. The first transition at that point whose mean Kane energy is 1 eV or more lies 0.57 eV higher.", "Some polarisation reaches 1 per μm at 9.74 eV, and at 9.97 eV all of them do, a spread of 0.22 eV. By axis, it is first reached at 9.97 eV along a, 9.75 eV along b and 9.74 eV along c.", "Up to 17 eV, the mean ε₂, smoothed, has peaks of 2.6 at 10.9 eV, 2.6 at 11.7 eV, 3.7 at 13.5 eV and 2.8 at 14.6 eV."]}, "run_times": {"this_property": ["HSE06 single point with band energies (16 atoms, 36 k-points, bands at 4 k-points): 22 s on 16 vCPUs (AMD EPYC).", "r²SCAN single point with independent-particle optics, 2 runs (16 atoms, 72 k-points): 19 s (1 k-point for the optics, 59 empty bands) and 6.9 min (78 empty bands) on 4 vCPUs (AMD EPYC).", "Together these used 35 vCPU-minutes."]}}